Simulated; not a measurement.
{"formula": "C4H14N2O10Te2V2", "space_group": "P-1", "property": "infrared spectrum", "method": {"name": "r²SCAN+U+rVV10 (U = 1 eV on V), from the harmonic vibrations at Γ and the Born charges, with the response to a field in r²SCAN+U (U = 1 eV on V)", "program": "dft", "known_error": "In our tests of r²SCAN on 200 measured infrared and Raman lines of 41 crystals, half of the frequencies were within 1.6% and nine in ten within 7%, soft ones worst, but no intensity was compared with a measurement."}, "notes": ["By symmetry, the optical modes are 51Ag, seen in Raman spectra alone; and 48Au, seen in infrared spectra alone.", "Only a few kinds of bond are examined in naming a mode's motion, so it may also stretch others.", "The lines are at their harmonic, transverse frequencies. Stability away from Γ wasn't calculated. Intensities are areas, averaged over directions and for a mole of the formula as it's written. A relative one has the largest as 100, and is null where symmetry forbids the line. Only the main shares of the kinetic energy are given.", "Harmonic stretches of bonds to H lie several per cent above the real ones.", "The values leave out spin–orbit coupling.", "The remaining notes are on the crystal's structure and ground state.", "In our tests on oxides, the gap in r²SCAN with a U missed measured ones by 0.5 eV on average, and was about as often too wide as too narrow."], "structure": {"cell": {"a": 5.602, "b": 6.364, "c": 9.428, "alpha": 84.09, "beta": 84.74, "gamma": 80.18}, "sites": [["N", "2i", 0.2008, 0.1706, 0.1644], ["H", "2i", 0.1192, 0.1401, 0.0764], ["H", "2i", 0.0819, 0.286, 0.2183], ["H", "2i", 0.2311, 0.0328, 0.2316], ["H", "2i", 0.2372, 0.4906, 0.9735], ["H", "2i", 0.3305, 0.5858, 0.1255], ["H", "2i", 0.4601, 0.7614, 0.7945], ["H", "2i", 0.4691, 0.8628, 0.9601], ["V", "2i", 0.1738, 0.2556, 0.7139], ["C", "2i", 0.3861, 0.4736, 0.0435], ["C", "2i", 0.4323, 0.2479, 0.114], ["O", "2i", 0.0319, 0.8283, 0.3905], ["O", "2i", 0.1218, 0.1526, 0.877], ["O", "2i", 0.1414, 0.5246, 0.7102], ["O", "2i", 0.3433, 0.4543, 0.4263], ["O", "2i", 0.4845, 0.1515, 0.6556], ["Te", "2i", 0.3226, 0.7194, 0.5063]], "relaxed_in": "r²SCAN+U+rVV10 (U = 1 eV on V)", "starting_structure": "a measured one from the Crystallography Open Database"}, "values": {"infrared_active_lines": 48, "strongest_line_cm-1": 2997, "its_intensity_km_per_mol": 3674, "total_intensity_km_per_mol": 23458, "highest_polar_longitudinal_frequency_cm-1": 3372, "lines": [{"frequency_cm-1": 60, "symmetry": "Ag", "relative_intensity": null, "raman_active": true, "kinetic_energy": "O 59%, V 27%"}, {"frequency_cm-1": 67, "symmetry": "Au", "relative_intensity": 0, "raman_active": false, "kinetic_energy": "C 30%, N 24%, O 23%"}, {"frequency_cm-1": 76, "symmetry": "Ag", "relative_intensity": null, "raman_active": true, "kinetic_energy": "Te 51%, O 29%, V 18%"}, {"frequency_cm-1": 78, "symmetry": "Ag", "relative_intensity": null, "raman_active": true, "kinetic_energy": "O 43%, Te 33%, V 21%"}, {"frequency_cm-1": 102, "symmetry": "Au", "relative_intensity": 3, "raman_active": false, "kinetic_energy": "C 33%, O 25%, Te 24%"}, {"frequency_cm-1": 120, "symmetry": "Ag", "relative_intensity": null, "raman_active": true, "kinetic_energy": "N 27%, Te 26%, O 24%"}, {"frequency_cm-1": 121, "symmetry": "Au", "relative_intensity": 6, "raman_active": false, "kinetic_energy": "O 41%, C 34%"}, {"frequency_cm-1": 128, "symmetry": "Au", "relative_intensity": 3, "raman_active": false, "kinetic_energy": "C 58%, H 17%", "motion": "shifts CH₂ groups"}, {"frequency_cm-1": 133, "symmetry": "Ag", "relative_intensity": null, "raman_active": true, "kinetic_energy": "O 54%, N 16%"}, {"frequency_cm-1": 140, "symmetry": "Au", "relative_intensity": 2, "raman_active": false, "kinetic_energy": "O 57%, C 20%"}, {"frequency_cm-1": 142, "symmetry": "Ag", "relative_intensity": null, "raman_active": true, "kinetic_energy": "O 56%"}, {"frequency_cm-1": 154, "symmetry": "Au", "relative_intensity": 3, "raman_active": false, "kinetic_energy": "O 33%, Te 22%, V 19%"}, {"frequency_cm-1": 165, "symmetry": "Ag", "relative_intensity": null, "raman_active": true, "kinetic_energy": "N 32%, O 27%, C 16%"}, {"frequency_cm-1": 168, "symmetry": "Au", "relative_intensity": 3, "raman_active": false, "kinetic_energy": "O 69%"}, {"frequency_cm-1": 177, "symmetry": "Ag", "relative_intensity": null, "raman_active": true, "kinetic_energy": "H 49%, C 30%"}, {"frequency_cm-1": 177, "symmetry": "Au", "relative_intensity": 3, "raman_active": false, "kinetic_energy": "N 36%, O 21%, H 18%"}, {"frequency_cm-1": 189, "symmetry": "Ag", "relative_intensity": null, "raman_active": true, "kinetic_energy": "O 36%, C 29%, H 19%"}, {"frequency_cm-1": 192, "symmetry": "Au", "relative_intensity": 0, "raman_active": false, "kinetic_energy": "C 38%, H 34%, O 16%"}, {"frequency_cm-1": 201, "symmetry": "Ag", "relative_intensity": null, "raman_active": true, "kinetic_energy": "Te 39%, O 30%"}, {"frequency_cm-1": 213, "symmetry": "Au", "relative_intensity": 3, "raman_active": false, "kinetic_energy": "O 46%, N 21%, H 19%"}, {"frequency_cm-1": 214, "symmetry": "Ag", "relative_intensity": null, "raman_active": true, "kinetic_energy": "O 45%, H 20%, N 18%"}, {"frequency_cm-1": 224, "symmetry": "Au", "relative_intensity": 26, "raman_active": false, "kinetic_energy": "O 55%, Te 22%"}, {"frequency_cm-1": 234, "symmetry": "Ag", "relative_intensity": null, "raman_active": true, "kinetic_energy": "O 62%, Te 27%"}, {"frequency_cm-1": 241, "symmetry": "Au", "relative_intensity": 14, "raman_active": false, "kinetic_energy": "O 45%, N 27%"}, {"frequency_cm-1": 255, "symmetry": "Ag", "relative_intensity": null, "raman_active": true, "kinetic_energy": "Te 44%, O 32%, V 21%"}, {"frequency_cm-1": 259, "symmetry": "Ag", "relative_intensity": null, "raman_active": true, "kinetic_energy": "O 63%, V 16%"}, {"frequency_cm-1": 280, "symmetry": "Au", "relative_intensity": 9, "raman_active": false, "kinetic_energy": "O 81%"}, {"frequency_cm-1": 311, "symmetry": "Ag", "relative_intensity": null, "raman_active": true, "kinetic_energy": "O 93%"}, {"frequency_cm-1": 312, "symmetry": "Au", "relative_intensity": 12, "raman_active": false, "kinetic_energy": "O 87%"}, {"frequency_cm-1": 327, "symmetry": "Ag", "relative_intensity": null, "raman_active": true, "kinetic_energy": "O 89%"}, {"frequency_cm-1": 328, "symmetry": "Au", "relative_intensity": 12, "raman_active": false, "kinetic_energy": "O 85%"}, {"frequency_cm-1": 343, "symmetry": "Ag", "relative_intensity": null, "raman_active": true, "kinetic_energy": "N 41%, H 30%, C 24%", "motion": "shifts NH₃ groups"}, {"frequency_cm-1": 373, "symmetry": "Au", "relative_intensity": 13, "raman_active": false, "kinetic_energy": "O 78%"}, {"frequency_cm-1": 374, "symmetry": "Ag", "relative_intensity": null, "raman_active": true, "kinetic_energy": "O 85%"}, {"frequency_cm-1": 380, "symmetry": "Ag", "relative_intensity": null, "raman_active": true, "kinetic_energy": "C 52%, H 22%, N 19%", "motion": "shifts CH₂ groups"}, {"frequency_cm-1": 394, "symmetry": "Au", "relative_intensity": 0, "raman_active": false, "kinetic_energy": "O 81%"}, {"frequency_cm-1": 406, "symmetry": "Ag", "relative_intensity": null, "raman_active": true, "kinetic_energy": "O 68%, V 18%"}, {"frequency_cm-1": 454, "symmetry": "Au", "relative_intensity": 11, "raman_active": false, "kinetic_energy": "O 58%, H 27%"}, {"frequency_cm-1": 462, "symmetry": "Au", "relative_intensity": 2, "raman_active": false, "kinetic_energy": "H 53%, O 34%"}, {"frequency_cm-1": 469, "symmetry": "Ag", "relative_intensity": null, "raman_active": true, "kinetic_energy": "H 87%", "motion": "turns NH₃ groups"}, {"frequency_cm-1": 484, "symmetry": "Ag", "relative_intensity": null, "raman_active": true, "kinetic_energy": "O 97%"}, {"frequency_cm-1": 490, "symmetry": "Au", "relative_intensity": 12, "raman_active": false, "kinetic_energy": "O 79%"}, {"frequency_cm-1": 490, "symmetry": "Ag", "relative_intensity": null, "raman_active": true, "kinetic_energy": "O 82%"}, {"frequency_cm-1": 511, "symmetry": "Au", "relative_intensity": 1, "raman_active": false, "kinetic_energy": "H 41%, C 33%, N 17%"}, {"frequency_cm-1": 628, "symmetry": "Au", "relative_intensity": 72, "raman_active": false, "kinetic_energy": "O 70%, V 23%"}, {"frequency_cm-1": 632, "symmetry": "Ag", "relative_intensity": null, "raman_active": true, "kinetic_energy": "O 69%, V 29%"}, {"frequency_cm-1": 650, "symmetry": "Au", "relative_intensity": 47, "raman_active": false, "kinetic_energy": "O 80%, V 16%"}, {"frequency_cm-1": 682, "symmetry": "Ag", "relative_intensity": null, "raman_active": true, "kinetic_energy": "O 91%"}, {"frequency_cm-1": 739, "symmetry": "Au", "relative_intensity": 5, "raman_active": false, "kinetic_energy": "H 91%", "motion": "turns CH₂ groups"}, {"frequency_cm-1": 755, "symmetry": "Ag", "relative_intensity": null, "raman_active": true, "kinetic_energy": "O 70%, V 29%"}, {"frequency_cm-1": 766, "symmetry": "Ag", "relative_intensity": null, "raman_active": true, "kinetic_energy": "H 86%", "motion": "turns CH₂ groups"}, {"frequency_cm-1": 801, "symmetry": "Au", "relative_intensity": 43, "raman_active": false, "kinetic_energy": "O 83%"}, {"frequency_cm-1": 837, "symmetry": "Au", "relative_intensity": 51, "raman_active": false, "kinetic_energy": "O 63%, V 27%"}, {"frequency_cm-1": 851, "symmetry": "Ag", "relative_intensity": null, "raman_active": true, "kinetic_energy": "O 85%"}, {"frequency_cm-1": 878, "symmetry": "Au", "relative_intensity": 4, "raman_active": false, "kinetic_energy": "H 68%, C 16%", "motion": "turns CH₂ groups"}, {"frequency_cm-1": 934, "symmetry": "Au", "relative_intensity": 2, "raman_active": false, "kinetic_energy": "C 44%, H 33%, N 18%"}, {"frequency_cm-1": 953, "symmetry": "Au", "relative_intensity": 33, "raman_active": false, "kinetic_energy": "O 68%, V 19%"}, {"frequency_cm-1": 955, "symmetry": "Ag", "relative_intensity": null, "raman_active": true, "kinetic_energy": "H 62%, C 26%"}, {"frequency_cm-1": 980, "symmetry": "Ag", "relative_intensity": null, "raman_active": true, "kinetic_energy": "O 55%, V 20%"}, {"frequency_cm-1": 997, "symmetry": "Ag", "relative_intensity": null, "raman_active": true, "kinetic_energy": "H 57%, O 16%, C 16%"}, {"frequency_cm-1": 1029, "symmetry": "Ag", "relative_intensity": null, "raman_active": true, "kinetic_energy": "C 56%, N 23%, H 21%", "motion": "shifts CH₂ groups"}, {"frequency_cm-1": 1051, "symmetry": "Au", "relative_intensity": 0, "raman_active": false, "kinetic_energy": "H 90%", "motion": "turns CH₂ groups"}, {"frequency_cm-1": 1064, "symmetry": "Au", "relative_intensity": 0, "raman_active": false, "kinetic_energy": "C 48%, H 30%, N 22%", "motion": "shifts CH₂ groups"}, {"frequency_cm-1": 1081, "symmetry": "Ag", "relative_intensity": null, "raman_active": true, "kinetic_energy": "C 59%, H 37%", "motion": "shifts CH₂ groups"}, {"frequency_cm-1": 1134, "symmetry": "Au", "relative_intensity": 2, "raman_active": false, "kinetic_energy": "H 65%, C 30%"}, {"frequency_cm-1": 1203, "symmetry": "Ag", "relative_intensity": null, "raman_active": true, "kinetic_energy": "C 47%, H 45%"}, {"frequency_cm-1": 1226, "symmetry": "Ag", "relative_intensity": null, "raman_active": true, "kinetic_energy": "H 56%, C 40%"}, {"frequency_cm-1": 1291, "symmetry": "Au", "relative_intensity": 1, "raman_active": false, "kinetic_energy": "H 72%, C 22%", "motion": "turns CH₂ groups"}, {"frequency_cm-1": 1295, "symmetry": "Au", "relative_intensity": 0, "raman_active": false, "kinetic_energy": "H 74%, C 23%", "motion": "turns CH₂ groups"}, {"frequency_cm-1": 1336, "symmetry": "Ag", "relative_intensity": null, "raman_active": true, "kinetic_energy": "H 95%", "motion": "turns CH₂ groups"}, {"frequency_cm-1": 1347, "symmetry": "Au", "relative_intensity": 0, "raman_active": false, "kinetic_energy": "H 88%", "motion": "turns CH₂ groups"}, {"frequency_cm-1": 1347, "symmetry": "Ag", "relative_intensity": null, "raman_active": true, "kinetic_energy": "H 81%", "motion": "turns CH₂ groups"}, {"frequency_cm-1": 1373, "symmetry": "Ag", "relative_intensity": null, "raman_active": true, "kinetic_energy": "H 73%, C 24%", "motion": "turns CH₂ groups"}, {"frequency_cm-1": 1410, "symmetry": "Au", "relative_intensity": 0, "raman_active": false, "kinetic_energy": "H 68%, C 29%", "motion": "turns CH₂ groups"}, {"frequency_cm-1": 1415, "symmetry": "Ag", "relative_intensity": null, "raman_active": true, "kinetic_energy": "H 61%, C 38%", "motion": "turns CH₂ groups"}, {"frequency_cm-1": 1459, "symmetry": "Au", "relative_intensity": 0, "raman_active": false, "kinetic_energy": "H 92%", "motion": "bends CH₂ groups"}, {"frequency_cm-1": 1460, "symmetry": "Ag", "relative_intensity": null, "raman_active": true, "kinetic_energy": "H 93%", "motion": "bends CH₂ groups"}, {"frequency_cm-1": 1477, "symmetry": "Ag", "relative_intensity": null, "raman_active": true, "kinetic_energy": "H 90%", "motion": "bends CH₂ groups"}, {"frequency_cm-1": 1485, "symmetry": "Au", "relative_intensity": 1, "raman_active": false, "kinetic_energy": "H 91%", "motion": "bends CH₂ groups"}, {"frequency_cm-1": 1492, "symmetry": "Ag", "relative_intensity": null, "raman_active": true, "kinetic_energy": "H 87%", "motion": "bends NH₃ groups"}, {"frequency_cm-1": 1501, "symmetry": "Au", "relative_intensity": 20, "raman_active": false, "kinetic_energy": "H 87%", "motion": "bends NH₃ groups"}, {"frequency_cm-1": 1659, "symmetry": "Ag", "relative_intensity": null, "raman_active": true, "kinetic_energy": "H 97%", "motion": "bends NH₃ groups"}, {"frequency_cm-1": 1660, "symmetry": "Au", "relative_intensity": 3, "raman_active": false, "kinetic_energy": "H 97%", "motion": "bends NH₃ groups"}, {"frequency_cm-1": 1662, "symmetry": "Ag", "relative_intensity": null, "raman_active": true, "kinetic_energy": "H 97%", "motion": "bends NH₃ groups"}, {"frequency_cm-1": 1664, "symmetry": "Au", "relative_intensity": 0, "raman_active": false, "kinetic_energy": "H 97%", "motion": "bends NH₃ groups"}, {"frequency_cm-1": 2997, "symmetry": "Au", "relative_intensity": 100, "raman_active": false, "kinetic_energy": "H 93%", "motion": "stretches N–H"}, {"frequency_cm-1": 3000, "symmetry": "Ag", "relative_intensity": null, "raman_active": true, "kinetic_energy": "H 93%", "motion": "stretches N–H"}, {"frequency_cm-1": 3009, "symmetry": "Ag", "relative_intensity": null, "raman_active": true, "kinetic_energy": "H 95%", "motion": "stretches C–H symmetrically"}, {"frequency_cm-1": 3022, "symmetry": "Au", "relative_intensity": 7, "raman_active": false, "kinetic_energy": "H 95%", "motion": "stretches C–H symmetrically"}, {"frequency_cm-1": 3052, "symmetry": "Ag", "relative_intensity": null, "raman_active": true, "kinetic_energy": "H 91%", "motion": "stretches C–H antisymmetrically"}, {"frequency_cm-1": 3071, "symmetry": "Au", "relative_intensity": 0, "raman_active": false, "kinetic_energy": "H 91%", "motion": "stretches C–H antisymmetrically"}, {"frequency_cm-1": 3089, "symmetry": "Au", "relative_intensity": 0, "raman_active": false, "kinetic_energy": "H 95%", "motion": "stretches C–H symmetrically"}, {"frequency_cm-1": 3089, "symmetry": "Ag", "relative_intensity": null, "raman_active": true, "kinetic_energy": "H 95%", "motion": "stretches C–H symmetrically"}, {"frequency_cm-1": 3140, "symmetry": "Ag", "relative_intensity": null, "raman_active": true, "kinetic_energy": "H 90%", "motion": "stretches C–H antisymmetrically"}, {"frequency_cm-1": 3141, "symmetry": "Au", "relative_intensity": 3, "raman_active": false, "kinetic_energy": "H 90%", "motion": "stretches C–H antisymmetrically"}, {"frequency_cm-1": 3228, "symmetry": "Au", "relative_intensity": 54, "raman_active": false, "kinetic_energy": "H 94%", "motion": "stretches N–H"}, {"frequency_cm-1": 3229, "symmetry": "Ag", "relative_intensity": null, "raman_active": true, "kinetic_energy": "H 94%", "motion": "stretches N–H"}, {"frequency_cm-1": 3360, "symmetry": "Au", "relative_intensity": 47, "raman_active": false, "kinetic_energy": "H 93%", "motion": "stretches N–H"}, {"frequency_cm-1": 3361, "symmetry": "Ag", "relative_intensity": null, "raman_active": true, "kinetic_energy": "H 93%", "motion": "stretches N–H"}]}, "ground_state": {"method": "r²SCAN+U+rVV10", "program": "dft", "energy_above_hull_meV_per_atom": 170, "magnetic_order": "none"}, "notes_on_the_results": {"notes": ["The Born charges, as means over directions and each element's atoms, are −0.77 for N, 0.26 for H, 3.69 for V, 0.23 for C, −1.88 for O and 4.21 for Te. A line's dipole needn't follow from the mean Born charges, since their principal values run from −0.17 to 1.45 for H, from 2.77 to 4.71 for V, from −0.01 to 0.68 for C, from −5.32 to −0.59 for O and from 2.11 to 5.80 for Te."]}, "run_times": {"this_property": ["r²SCAN+U+rVV10 finite-difference Γ-point phonons with their ground state (34 atoms, 32 k-points): 13 min on 16 vCPUs (Intel Xeon).", "r²SCAN+U DFPT permittivity and Born charges with their ground state (34 atoms, 32 k-points, further k-points of its own for the field's response): 76 s on 16 vCPUs (Intel Xeon).", "Together these used 3.7 vCPU-hours."]}}